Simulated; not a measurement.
{"formula": "YTi2CoIr", "space_group": "I4mm", "property": "Bader charges", "method": {"name": "r²SCAN, with Bader's analysis of the density", "program": "our DFT code", "known_error": "In our tests on over 100 crystals, our DFT code's and VASP's mean charges of an element differed by 0.01 e in the median, and by about 0.3 e at most, in perchlorates, where our DFT code's match a calculation with all the electrons."}, "notes": ["A Bader charge is not an oxidation state: in a salt it's usually smaller, and in an alloy it also counts how the atoms share the space.", "Our own script averages the atoms' charges, and gives any maximum of the density on a bond between two like atoms of a non-metal or metalloid to those atoms.", "Electrons between the atoms, as in an electride, count as an atom's unless the density has a maximum there.", "The values leave out spin–orbit coupling.", "The remaining notes are on the crystal's structure and ground state.", "r²SCAN puts the magnetic metals Cr, Fe and Co too low in energy beside many of their compounds, so one that has been made can seem unstable, most of all where that element is among its competing phases."], "structure": {"cell": {"a": 4.188, "c": 10.197}, "sites": [["Y", "2a", 0, 0, 0], ["Ti", "4b", 0, 0.5, 0.2494], ["Co", "2a", 0, 0, 0.6286], ["Ir", "2a", 0, 0, 0.3952]], "relaxed_in": "r²SCAN", "starting_structure": "a calculated one from the Open Quantum Materials Database"}, "values": {"mean_charges_e": {"Y": 1.69, "Ti": 1.19, "Co": -1.73, "Ir": -2.34}, "mean_basin_volumes_Å3": {"Y": 15.7, "Ti": 11.4, "Co": 21.8, "Ir": 29.1}}, "ground_state": {"method": "r²SCAN", "program": "our DFT code", "energy_above_hull_meV_per_atom": 94, "magnetic_order": "none"}, "run_times": {"this_property": ["Our DFT code, r²SCAN single point with Bader charges (5 atoms, 972 k-points): 20 s on 4 vCPUs (AMD EPYC)."]}}